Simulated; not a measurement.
{"formula": "Sc3Pd4Sn4", "space_group": "Immm", "property": "relaxed structure and formation energy", "method": {"name": "r²SCAN", "program": "dft", "known_error": "On alloys and other crystals with few anions or none in our tests, it missed measured formation enthalpies by 0.05 eV per atom and volumes by 1.5% on average. Its competing phases and elements may have used any of our builds. Put on one zero, their energies agreed within 0.13 meV per atom in nine of ten, but about one magnetic run in fifty ended in another state."}, "notes": ["A learned potential took the relaxation's first steps, and DFT finished it. No distortion of lower symmetry was looked for, except any that an order of spins or orbitals brings, so the crystal may be unstable against one.", "The values with spin–orbit coupling rest on a further run, with no atom moved. All the others leave it out.", "The hull is built from a list of measured and predicted phases of these elements, in the same method. Most of those were relaxed by a learned potential and then loosely by DFT, which in a few left the potential's cell as it was.", "In our tests the cohesive energies of 22 transition metals missed by 0.4 eV per atom on average, and a compound carries its elements' errors in proportion.", "The states at the Fermi level are averaged over about 0.1 eV.", "A label such as Sc1 counts that element's sites, in the structure's order.", "The formation energy is relative to hcp Sc (ferromagnetic in r²SCAN, unlike the real metal; the moments lower that metal by about 40 meV per Sc atom), fcc Pd (ferromagnetic in r²SCAN, unlike the real metal; the moments lower that metal by about 10 meV per Pd atom) and grey Sn.", "Our list of phases has no other structure of this formula, so none was compared.", "r²SCAN puts grey tin, the reference for Sn, about 0.1 eV per atom too far below white tin, the metal (against the real difference in Mehl et al., arXiv:2010.07168). So a metal's formation energy can be about 0.1 eV too high for each Sn atom, as our fit to measured intermetallics also finds, with a wide scatter. That changes its energy above the hull only where elemental Sn is a competing phase."], "values": {"formation_energy_eV_per_atom": -0.724, "energy_above_hull_meV_per_atom": 87, "cohesive_energy_eV_per_atom": 4.5, "band_gap_eV": 0.0, "states_at_fermi_level_per_eV_per_atom": 0.66, "unenhanced_sommerfeld_coefficient_mJ_per_K2_per_mol_of_atoms": 1.56, "density_g_per_cm3": 7.77, "volume_Å3_per_atom": 20.12, "magnetic_order": "none", "formation_energy_with_spin_orbit_eV_per_atom": -0.722, "band_gap_with_spin_orbit_eV": 0.0, "states_at_fermi_level_with_spin_orbit_per_eV_per_atom": 0.66, "dimensions_of_bonding": 3, "is_polar": false, "nearest_neighbours_Å": {"Pd–Sn": 2.63, "Sc–Sn": 3.04}, "neighbours": {"Sc1": "6 Sn (2 at 3.04 and 4 at 3.07 Å) [octahedron]", "Sc2": "6 Sn (2 at 3.09 and 4 at 3.15 Å), 6 Pd (4 at 3.12 and 2 at 3.13 Å) and 1 Sc at 3.64 Å", "Pd": "4 Sn (1 at 2.63 and 3 at 2.65 Å), 3 Pd (1 at 2.99 and 2 at 3.02 Å) and 3 Sc (2 at 3.12 and 1 at 3.13 Å)", "Sn1": "2 Pd at 2.63 Å, 1 Sn at 2.89 Å and 6 Sc (2 at 3.07 and 4 at 3.15 Å)", "Sn2": "6 Pd at 2.65 Å and 3 Sc (1 at 3.04 and 2 at 3.09 Å)"}, "lowest_mixture_of_other_formulas": [{"formula": "ScPdSn", "space_group": "P-62c", "share_of_atoms": 0.818, "formation_energy_eV_per_atom": -0.879, "structure_is_from": "the Materials Project"}, {"formula": "PdSn", "space_group": "Pnma", "share_of_atoms": 0.182, "formation_energy_eV_per_atom": -0.503, "structure_is_from": "the Materials Project"}], "energy_above_that_mixture_meV_per_atom": 87}, "structure": {"cell": {"a": 4.256, "b": 7.322, "c": 14.204}, "sites": [["Sc", "2a", 0, 0, 0], ["Sc", "4j", 0.5, 0, 0.372], ["Pd", "8l", 0, 0.2962, 0.3217], ["Sn", "4h", 0, 0.1974, 0.5], ["Sn", "4i", 0, 0, 0.2141]], "relaxed_in": "r²SCAN", "before_relaxation": {"source": "a guess, made by putting other elements into a structure that a learned potential had relaxed, and scaling its cell", "space_group": "Immm", "cell": {"a": 4.273, "b": 7.29, "c": 14.287}, "sites": [["Sc", "2a", 0, 0, 0], ["Sc", "4j", 0.5, 0, 0.3738], ["Pd", "8l", 0, 0.2975, 0.3251], ["Sn", "4h", 0, 0.1871, 0.5], ["Sn", "4i", 0, 0, 0.2171]]}}, "notes_on_the_results": {"notes": ["No lower state came from starting with parallel or opposed spins."]}, "run_times": {"relaxation_and_ground_state": ["The learned potential PET-MAD, first guess at the structure, which DFT may not use (11 atoms): 16 s on 4 vCPUs (AMD EPYC).", "r²SCAN single point, 9 runs (11 atoms): from 11 s (160 k-points, light settings) to 36 s (48 k-points, spin-polarised) on 4 vCPUs, summing to 3.1 min.", "r²SCAN single point, 4 runs (22 atoms, spin-polarised, light settings): from 16 s (80 k-points) to 25 s (120 k-points) on 16 vCPUs (AMD EPYC), summing to 81 s.", "r²SCAN relaxation (11 atoms, 192 k-points, 6 steps): 15 s on 16 vCPUs (AMD EPYC).", "r²SCAN single point with band energies (11 atoms, 192 k-points, bands at 171 k-points): 12 s on 16 vCPUs (AMD EPYC).", "r²SCAN single point with density of states (11 atoms, 80 k-points, 640-point k-mesh for the density of states): 12 s on 16 vCPUs (AMD EPYC).", "r²SCAN+SOC single point with density of states (11 atoms, 80 k-points, 640-point k-mesh for the density of states): 31 s on 16 vCPUs (AMD EPYC).", "Together these used 54 vCPU-minutes."]}}